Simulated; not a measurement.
{"material": "HfO2 with La on 6.25% of the cation sites and W on 3.12% of the cation sites, stress-free", "series": ["Fluorite oxides with 2 La on cation sites and 1 W on cation sites, in a cell of 32 formula units, stress-free: the host changes", "HfO2 with 2 X on cation sites and 1 W on cation sites, in a cell of 32 formula units, stress-free: the element X changes", "HfO2 with 2n La on cation sites and n W on cation sites, in a cell of 32 formula units, stress-free: the number n changes"], "method": "Plane-wave PAW DFT in our DFT code, with static nuclei, in a neutral periodic cell of 32 formula units, Hf29La2WO64. Structures were searched with the learned potential PET-MAD, which also proposed the steps, and relaxed on r²SCAN+rVV10's forces at the k-point (¼, ¼, ¼). Values in r²SCAN, PBEsol and LDA are each relaxed again in that functional, on its own lattice, and HSE06's are single points on the r²SCAN+rVV10 structures. Energies, gaps and charges are taken on four k-points that include Γ, after a search for lower electronic states, which also tries spin in the main method, and in the others if the gap is narrow. A gap is between the last filled and the first empty level there, a defect's included. The smooth cutoff is centred at 570 eV, or 510 eV in HSE06. The cell's edges are free and its angles held, but for the monoclinic phase's own. The polar phase's long axis is a, its polar and spacer layers alternate along b, and its polar axis is c. Space groups are those of the pure oxides. Each phase was tested for a plateau by relaxing its atoms further, towards 0.001 eV/Å, and then its cell if they moved, and any fall of over 0.5 meV per formula unit was kept. The cations are in one fixed quasi-random arrangement. Coordinations are Hoppe's effective ones, with their weighted bond lengths. The search for the tetragonal phase leans against forms in which Hf and Zr lose their eighth bond, and of two searches for a sevenfold phase, one that keeps it whole is preferred to one that half collapses. Two cells' levels are lined up by the mean electrostatic potential at their O atoms. There is no vibrational, surface or interface energy.", "known_errors": ["The checks against measurements give mean differences, for r²SCAN+rVV10 unless another method is named. Our marks were set beforehand. A value's is in brackets, and changes between compositions or stresses have to be within 50% of their size, with 80% going the right way.", "The polar phase's lattice constants, against measured ones of HfO2 with Ce, Y or Zr and of ZrO2: 0.6% off on 16 values (mark 1%). This met our marks.", "The HSE06 gap, against a film of Hf0.5Zr0.5O2: 6% too high on 1 value (mark 10%). This met our marks.", "The tetragonal phase's energy over the monoclinic's at 0 K, against the heats of that change in hot HfO2 and ZrO2: 28% too high on 2 values (mark 30%); the change is 98% off. This missed our marks.", "Whether the dopants with which one lab found a high remanent polarisation (Y, La, Sr, Ba, Nd, Sm and Er) favour polar over monoclinic HfO2, at 6.25%, more than those with a low one (Al, Ga, In, Mg, Co and Ni): 42 of 42 pairs go the right way. This met our marks. The order within either group wasn't tested.", "Which way HfO2's phases move with more Y, Sr, Ba, Mg or Ce, against experiment: 5 of 6 go the right way. This met our marks. The wrong one is Mg's.", "Other dopants weren't checked, nor the effects of vacancies or strain.", "VASP's r²SCAN+rVV10 differs by 6% on 23 energies (of 36 meV per formula unit on average).", "In undoped crystals, on 33 energies (of 47 meV per formula unit on average), the differences from the RPA are 6% for r²SCAN+rVV10, 33% for r²SCAN, 13% for PBEsol, 35% for LDA and 50% for HSE06.", "A doped cell's stress-free phases are searched twice, the second time harder. So a lower form may remain.", "Another quasi-random arrangement of the dopants changed 84 energies between phases by 24% on average, and 28 meV per formula unit at most."], "doubts": ["Some of these results are doubtful; see the notes after them."], "energy_over_the_polar_phase_meV_per_formula_unit": {"monoclinic (P2₁/c)": {"r²SCAN+rVV10": -21.9, "r²SCAN": -38.8, "PBEsol": -38.8, "LDA": -26.7, "HSE06": -46.8, "methods_agree_on_the_sign": "yes"}, "antipolar orthorhombic (Pbca)": {"r²SCAN+rVV10": -19.9, "r²SCAN": -15.0, "PBEsol": -16.5, "LDA": -19.4, "HSE06": -11.9, "methods_agree_on_the_sign": "yes"}, "tetragonal (P4₂/nmc)": {"r²SCAN+rVV10": 38.0, "r²SCAN": 37.4, "PBEsol": 35.2, "LDA": 15.2, "HSE06": 32.5, "methods_agree_on_the_sign": "yes"}, "non-polar orthorhombic (Pbcn)": {"r²SCAN+rVV10": 52.0, "r²SCAN": 12.8, "PBEsol": 50.4, "HSE06": -3.9, "methods_agree_on_the_sign": "no among these, but there is no value in LDA"}}, "lowest_of_these": {"r²SCAN+rVV10": "monoclinic or antipolar (within 2 meV)", "r²SCAN": "monoclinic", "PBEsol": "monoclinic", "LDA": "monoclinic", "HSE06": "monoclinic"}, "r²SCAN+rVV10_over_the_polar_phase_in_two_other_quasi_random_arrangements_searched_once_meV_per_formula_unit": [{"monoclinic": -29.7, "antipolar": -20.5, "tetragonal": 16.5, "Pbcn": 29.8}, {"monoclinic": -29.3, "antipolar": -14.7, "tetragonal": 31.7, "Pbcn": 19.5}], "changes": {"from": "HfO2, stress-free", "the monoclinic (P2₁/c) phase's energy over the polar phase's, in meV per formula unit": {"r²SCAN+rVV10": 22.3, "r²SCAN": 22.9, "PBEsol": 22.0, "LDA": 22.9, "HSE06": 22.5, "methods_agree_on_the_sign": "yes"}, "the antipolar orthorhombic (Pbca) phase's energy over the polar phase's, in meV per formula unit": {"r²SCAN+rVV10": -0.1, "r²SCAN": 1.0, "PBEsol": 0.2, "LDA": -0.8, "HSE06": 1.5, "methods_agree_on_the_sign": "too close to tell"}, "the tetragonal (P4₂/nmc) phase's energy over the polar phase's, in meV per formula unit": {"r²SCAN+rVV10": -43.3, "r²SCAN": -45.3, "PBEsol": -40.1, "LDA": -53.1, "HSE06": -44.7, "methods_agree_on_the_sign": "yes"}, "the non-polar orthorhombic (Pbcn) phase's energy over the polar phase's, in meV per formula unit": {"r²SCAN+rVV10": -13.9, "r²SCAN": -7.6, "PBEsol": -12.2, "HSE06": 0.2, "methods_agree_on_the_sign": "too close to tell among these, but there is no value in LDA"}, "the polar phase's gap, in eV": {"r²SCAN+rVV10": -2.08, "r²SCAN": -2.03, "PBEsol": -1.83, "LDA": -1.86, "HSE06": -2.18, "methods_agree_on_the_sign": "yes"}, "the polar phase's last filled and first empty levels, in eV": {"HSE06": [0.08, -2.11]}}, "phases": {"polar orthorhombic (Pca2₁)": {"search": "PET-MAD relaxed 51 starts, of which 51 kept this phase, and r²SCAN+rVV10 refined 2.", "r²SCAN+rVV10": {"a_b_c_A": [5.263, 5.062, 5.082], "volume_per_cation_site_A3": 33.84, "by_element": {"La": {"coordination": 6.8, "bond_A": 2.368, "bader_charge_e": 2.15}, "Hf": {"coordination": 6.7, "bond_A": 2.132, "bader_charge_e": 2.73}, "W": {"coordination": 6.1, "bond_A": 1.964, "bader_charge_e": 3.13}, "O": {"coordination": 3.3, "bond_A": 2.127, "bader_charge_e": -1.35}}, "mean_anion_shifts_from_fluorite_A": {"tetragonal_along_a": 0.352, "polar_along_c": 0.279, "antipolar_along_c": 0.278}, "rms_shift_from_the_pure_phase_A": 0.12}, "r²SCAN": {"a_b_c_A": [5.283, 5.074, 5.098]}, "PBEsol": {"a_b_c_A": [5.259, 5.06, 5.08]}, "LDA": {"a_b_c_A": [5.209, 5.02, 5.036]}, "gap_eV": {"r²SCAN+rVV10": 2.9, "r²SCAN": 2.95, "PBEsol": 2.55, "LDA": 2.51, "HSE06": 3.96}}, "monoclinic (P2₁/c)": {"search": "PET-MAD relaxed 51 starts, of which 51 kept this phase, and r²SCAN+rVV10 refined 2.", "r²SCAN+rVV10": {"a_b_c_A": [5.284, 5.128, 5.218], "angles_deg": [90.0, 90.0, 98.9], "volume_per_cation_site_A3": 34.92, "by_element": {"La": {"coordination": 6.6, "bond_A": 2.349, "bader_charge_e": 2.14}, "Hf": {"coordination": 6.7, "bond_A": 2.129, "bader_charge_e": 2.72}, "W": {"coordination": 6.0, "bond_A": 1.958, "bader_charge_e": 3.12}, "O": {"coordination": 3.3, "bond_A": 2.127, "bader_charge_e": -1.35}}}, "r²SCAN": {"a_b_c_A": [5.34, 5.155, 5.208], "angles_deg": [90.0, 90.0, 99.1]}, "PBEsol": {"a_b_c_A": [5.303, 5.135, 5.207], "angles_deg": [90.0, 90.0, 99.3]}, "LDA": {"a_b_c_A": [5.235, 5.086, 5.175], "angles_deg": [90.0, 90.0, 99.2]}, "gap_eV": {"r²SCAN+rVV10": 2.85, "r²SCAN": 2.88, "PBEsol": 2.48, "LDA": 2.46, "HSE06": 3.89}, "last_filled_and_first_empty_levels'_shifts_from_the_polar_phase_eV": {"HSE06": [0.02, -0.05]}}, "antipolar orthorhombic (Pbca)": {"search": "PET-MAD relaxed 51 starts, of which 51 kept this phase, and r²SCAN+rVV10 refined 2.", "r²SCAN+rVV10": {"a_b_c_A": [5.244, 5.033, 5.085], "volume_per_cation_site_A3": 33.55, "by_element": {"La": {"coordination": 6.9, "bond_A": 2.375, "bader_charge_e": 2.15}, "Hf": {"coordination": 6.8, "bond_A": 2.136, "bader_charge_e": 2.73}, "W": {"coordination": 6.5, "bond_A": 1.979, "bader_charge_e": 3.14}, "O": {"coordination": 3.3, "bond_A": 2.131, "bader_charge_e": -1.35}}}, "r²SCAN": {"a_b_c_A": [5.255, 5.048, 5.101]}, "PBEsol": {"a_b_c_A": [5.241, 5.032, 5.083]}, "LDA": {"a_b_c_A": [5.199, 4.99, 5.037]}, "gap_eV": {"r²SCAN+rVV10": 2.87, "r²SCAN": 2.88, "PBEsol": 2.52, "LDA": 2.49, "HSE06": 3.93}, "last_filled_and_first_empty_levels'_shifts_from_the_polar_phase_eV": {"HSE06": [-0.03, -0.06]}}, "tetragonal (P4₂/nmc)": {"search": "PET-MAD relaxed 59 starts, of which 59 kept this phase, and r²SCAN+rVV10 refined 8.", "r²SCAN+rVV10": {"a_b_c_A": [5.215, 5.105, 5.088], "volume_per_cation_site_A3": 33.87, "by_element": {"La": {"coordination": 7.8, "bond_A": 2.414, "bader_charge_e": 2.16}, "Hf": {"coordination": 6.6, "bond_A": 2.135, "bader_charge_e": 2.73}, "W": {"coordination": 4.5, "bond_A": 1.843, "bader_charge_e": 3.09}, "O": {"coordination": 3.2, "bond_A": 2.126, "bader_charge_e": -1.35}}, "rms_shift_from_the_pure_phase_A": 0.25, "share_of_Hf_and_Zr_with_eight_bonds_of_those_that_vacancies_allow": 0.59}, "r²SCAN": {"a_b_c_A": [5.245, 5.116, 5.1]}, "PBEsol": {"a_b_c_A": [5.205, 5.103, 5.085]}, "LDA": {"a_b_c_A": [5.088, 5.085, 5.068]}, "gap_eV": {"r²SCAN+rVV10": 3.33, "r²SCAN": 3.34, "PBEsol": 2.96, "LDA": 2.9, "HSE06": 4.41}, "last_filled_and_first_empty_levels'_shifts_from_the_polar_phase_eV": {"HSE06": [-0.15, 0.3]}}, "non-polar orthorhombic (Pbcn)": {"search": "PET-MAD relaxed 51 starts, of which 51 kept this phase, and r²SCAN+rVV10 refined 2.", "r²SCAN+rVV10": {"a_b_c_A": [5.658, 4.976, 5.193], "volume_per_cation_site_A3": 36.56, "by_element": {"La": {"coordination": 6.3, "bond_A": 2.379, "bader_charge_e": 2.17}, "Hf": {"coordination": 5.8, "bond_A": 2.083, "bader_charge_e": 2.73}, "W": {"coordination": 5.5, "bond_A": 1.914, "bader_charge_e": 3.16}, "O": {"coordination": 2.8, "bond_A": 2.078, "bader_charge_e": -1.35}}}, "r²SCAN": {"a_b_c_A": [5.75, 4.958, 5.24]}, "PBEsol": {"a_b_c_A": [5.661, 4.976, 5.189]}, "gap_eV": {"r²SCAN+rVV10": 3.34, "r²SCAN": 3.37, "PBEsol": 2.99, "HSE06": 4.43}, "last_filled_and_first_empty_levels'_shifts_from_the_polar_phase_eV": {"HSE06": [-0.25, 0.22]}}}, "r²SCAN+rVV10_structure_of_the_polar_phase": {"cell_A": [[10.526, 0.0, 0.0], [0.0, 10.123, 0.0], [0.0, 0.0, 10.164]], "fractional_positions": {"La": "0.0069 0.0018 0.0005; 0.5060 0.4993 0.5018", "Hf": "0.0167 0.0088 0.5011; 0.9853 0.2450 0.2537; 0.9853 0.2439 0.7485; 0.0155 0.5094 0.9979; 0.0147 0.5101 0.4999; 0.9797 0.7427 0.2561; 0.9819 0.7393 0.7451; 0.2355 0.0098 0.2504; 0.2348 0.0102 0.7479; 0.2631 0.2400 0.9935; 0.2673 0.2345 0.4976; 0.2341 0.5112 0.7512; 0.2736 0.7433 0.9983; 0.2633 0.7481 0.5053; 0.5183 0.0094 0.0001; 0.5167 0.0053 0.5000; 0.4909 0.2355 0.2488; 0.4837 0.2386 0.7533; 0.5174 0.5071 0.9992; 0.4867 0.7450 0.2488; 0.4865 0.7439 0.7511; 0.7358 0.0108 0.2511; 0.7335 0.0101 0.7487; 0.7668 0.2467 0.0030; 0.7706 0.2402 0.5018; 0.7343 0.5110 0.2491; 0.7349 0.5086 0.7514; 0.7651 0.7376 0.9966; 0.7631 0.7412 0.5004", "W": "0.2319 0.5116 0.2478", "O": "0.1398 0.1585 0.1338; 0.1196 0.1452 0.3766; 0.1324 0.1434 0.6230; 0.1287 0.1572 0.8670; 0.0718 0.4228 0.1914; 0.1930 0.4164 0.4142; 0.0723 0.4097 0.6752; 0.1846 0.4132 0.9321; 0.1471 0.6374 0.1303; 0.1126 0.6409 0.3724; 0.1312 0.6446 0.6231; 0.1171 0.6440 0.8760; 0.0772 0.9018 0.2006; 0.1855 0.9136 0.4366; 0.0670 0.9092 0.6813; 0.1972 0.9030 0.9197; 0.3835 0.1167 0.1235; 0.3692 0.0888 0.3747; 0.3829 0.1094 0.6229; 0.3688 0.1026 0.8746; 0.3102 0.3648 0.1840; 0.4266 0.3143 0.4171; 0.3230 0.3488 0.6686; 0.4305 0.3389 0.9332; 0.3829 0.6013 0.1300; 0.3440 0.6139 0.3613; 0.3718 0.6188 0.6355; 0.3702 0.6051 0.8787; 0.3238 0.8459 0.1739; 0.4375 0.8310 0.4328; 0.3223 0.8491 0.6764; 0.4419 0.8370 0.9325; 0.6351 0.1438 0.1239; 0.6178 0.1408 0.3730; 0.6341 0.1460 0.6235; 0.6131 0.1446 0.8764; 0.5652 0.4074 0.1811; 0.6960 0.3996 0.4176; 0.5738 0.4047 0.7051; 0.6862 0.4140 0.9388; 0.6313 0.6434 0.1232; 0.6250 0.6548 0.3681; 0.6379 0.6508 0.6328; 0.6187 0.6448 0.8763; 0.5691 0.9120 0.1812; 0.6853 0.9128 0.4322; 0.5662 0.9133 0.6814; 0.6870 0.9126 0.9306; 0.8742 0.1202 0.1374; 0.8706 0.1062 0.3781; 0.8864 0.1054 0.6261; 0.8549 0.1224 0.8670; 0.8276 0.3531 0.1758; 0.9433 0.3378 0.4331; 0.8220 0.3442 0.6756; 0.9402 0.3391 0.9324; 0.8873 0.6122 0.1235; 0.8663 0.6041 0.3753; 0.8831 0.6054 0.6221; 0.8686 0.5922 0.8741; 0.8224 0.8482 0.1719; 0.9324 0.8388 0.4315; 0.8174 0.8433 0.6773; 0.9257 0.8180 0.9176"}}, "notes_on_the_results": {"doubts": ["The cell that is listed as tetragonal is so only on average. It has distorted with the cell's own period, and only 59% of the Hf and Zr that could have eight bonds keep them. An undistorted tetragonal phase would lie higher.", "In LDA, the Pbcn phase relaxed to a structure nearer to the polar phase. It ended 0.11 Å rms from the pure polar phase, with 0 atoms over 0.7 Å from its sites, and 6% of the way to another variant of it."]}, "run_times": ["one phase's search with PET-MAD, and its r²SCAN+rVV10 relaxations in our DFT code, 20 runs (96 atoms): 138 to 1,758 s each on 8 vCPUs (AMD EPYC, Intel Xeon).", "tighter r²SCAN+rVV10 relaxations of the phases in our DFT code, 15 runs (96 atoms): 56 to 253 s each on 8 vCPUs (AMD EPYC, Intel Xeon).", "r²SCAN+rVV10 single points in our DFT code, with a search for lower electronic states and Bader charges (96 atoms): 1,524 s on 8 vCPUs (AMD EPYC).", "the phases, bands and saddle relaxed again in r²SCAN, in our DFT code, with steps from PET-MAD (96 atoms): 3,767 s on 8 vCPUs (Intel Xeon).", "tighter r²SCAN relaxations of the phases in our DFT code (96 atoms): 940 s on 8 vCPUs (Intel Xeon).", "r²SCAN single points in our DFT code, with a search for lower electronic states (96 atoms): 2,136 s on 8 vCPUs (Intel Xeon).", "the phases, bands and saddle relaxed again in PBEsol, in our DFT code, with steps from PET-MAD (96 atoms): 1,237 s on 8 vCPUs (AMD EPYC).", "tighter PBEsol relaxations of the phases in our DFT code (96 atoms): 281 s on 8 vCPUs (AMD EPYC).", "PBEsol single points in our DFT code, with a search for lower electronic states (96 atoms): 774 s on 8 vCPUs (Intel Xeon).", "the phases, bands and saddle relaxed again in LDA, in our DFT code, with steps from PET-MAD (96 atoms): 3,845 s on 8 vCPUs (AMD EPYC).", "tighter LDA relaxations of the phases in our DFT code (96 atoms): 172 s on 8 vCPUs (AMD EPYC).", "LDA single points in our DFT code, with a search for lower electronic states (96 atoms): 226 s on 8 vCPUs (Intel Xeon).", "HSE06 single points in our DFT code, with a search for lower electronic states, 2 runs (96 atoms): 85 to 87 s each on one H100.", "r²SCAN+rVV10 single points in our DFT code, with a search for lower electronic states, 3 runs (96 atoms): 278 to 559 s each on 8 vCPUs (AMD EPYC, Intel Xeon)."]}